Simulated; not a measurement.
{"formula": "YPd9Bi2", "space_group": "P4/mmm", "property": "electric field gradients and quadrupole couplings", "method": {"name": "r²SCAN", "program": "our DFT code", "known_error": "In our tests on 74 crystals, 83 quadrupole couplings of various elements lay typically 10% from the measured ones, and within 25% four times in five, though small ones can be far off."}, "notes": ["The gradients are for atoms at rest. Vzz is the tensor's principal value of largest size. A coupling is the size of eQVzz/h, for the isotope's tabulated quadrupole moment Q (Stone, IAEA, INDC(NDS)-0833, 2021, and for Bi arXiv:2503.19488). A site's number counts its element's sites in the structure's order. The gradients are calculated with harder PAW data than usual, which can change the gradients at elements other than Bi by about a tenth.", "Spin–orbit coupling is left out, which can move the gradients at and beside Bi. In our tests it moved some heavy elements' by next to nothing, and Bi's in Bi₂Se₃ by over half."], "caution": "Some of these results are doubtful; see the notes after them.", "structure": {"cell": {"a": 4.105, "c": 12.246}, "sites": [["Y", "1a", 0, 0, 0], ["Pd", "1c", 0.5, 0.5, 0], ["Pd", "2e", 0, 0.5, 0.5], ["Pd", "2h", 0.5, 0.5, 0.3371], ["Pd", "4i", 0, 0.5, 0.1672], ["Bi", "2g", 0, 0, 0.3318]], "relaxed_in": "r²SCAN", "starting_structure": "a calculated one from the Alexandria database"}, "values": {"sites": {"Y": {"Vzz_1e21_V_per_m2": 1.79, "asymmetry": 0.0}, "Pd1": {"Vzz_1e21_V_per_m2": -9.28, "asymmetry": 0.0, "isotope": "105Pd", "quadrupole_coupling_size_MHz": 148, "highest_NQR_line_MHz": 44.4}, "Pd2": {"Vzz_1e21_V_per_m2": -8.85, "asymmetry": 0.02, "isotope": "105Pd", "quadrupole_coupling_size_MHz": 141, "highest_NQR_line_MHz": 42.4}, "Pd3": {"Vzz_1e21_V_per_m2": -8.67, "asymmetry": 0.0, "isotope": "105Pd", "quadrupole_coupling_size_MHz": 138, "highest_NQR_line_MHz": 41.5}, "Pd4": {"Vzz_1e21_V_per_m2": -9.38, "asymmetry": 0.23, "isotope": "105Pd", "quadrupole_coupling_size_MHz": 150, "highest_NQR_line_MHz": 44.4}, "Bi": {"Vzz_1e21_V_per_m2": 6.27, "asymmetry": 0.0, "Vzz_axis": "along c", "isotope": "209Bi", "quadrupole_coupling_size_MHz": 64.0, "highest_NQR_line_MHz": 10.7}}}, "ground_state": {"method": "r²SCAN", "program": "our DFT code", "energy_above_hull_meV_per_atom": 11, "magnetic_order": "none"}, "notes_on_the_results": {"notes": ["At Bi, a coarser mesh of k-points changes the gradient by 11%.", "By Löwdin's projections, Bi's p orbital along the axis of Vzz holds 0.99 electrons, and the two across it 1.02 each on average. These counts move charge from anions to cations, so they compare only between sites with like neighbours, and to about 0.03 electron. In our tests an imbalance of under 0.2 electron followed the gradient poorly.", "The gradient at Pd1, Pd2, Pd3 and Pd4 is what is left of large parts that cancel. In our repeats of gradients over 0.3 × 10²¹ V/m² that passed our other checks, our DFT code's and VASP's sizes differed by over a quarter at 3 of 36 sites of Pd and 12 of 55 of Pt.", "At Y, Pd1, Pd2, Pd3 and Pd4, a coarser mesh of k-points may change the gradient by up to a quarter, or by 0.04 × 10²¹ V/m² where it is small.", "The remaining notes are on the crystal's structure and ground state.", "Spin–orbit coupling takes the ground state's density of states at the Fermi level from 0.38 to 0.45 per eV per atom."]}, "run_times": {"this_property": ["Our DFT code, r²SCAN single point with electric field gradients (12 atoms, 968 k-points, 800 eV cutoff): 39 s on 16 vCPUs (AMD EPYC).", "Our DFT code, r²SCAN single point with electric field gradients (12 atoms, 432 k-points, 800 eV cutoff): 78 s on 4 vCPUs (AMD EPYC).", "Our DFT code, r²SCAN single point (12 atoms, 432 k-points): 36 s on 4 vCPUs (AMD EPYC).", "Together these used 18 vCPU-minutes."]}}